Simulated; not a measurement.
{"material": "amorphous Ge₃₇Te₃₀S₁₉Se₁₄", "family": "selector and phase-change alloys", "design": {"base": "Ge", "second": "S", "second_percent": 19, "third": "Se", "third_percent": 14, "fourth": "Te", "fourth_percent": 30}, "nominal_atomic_percent": {"Ge": 37.0, "S": 19.0, "Se": 14.0, "Te": 30.0}, "method": "One cell of this glass, which learned potentials quenched from the melt and DFT then relaxed. One cell's values scatter about the glass's. The melts were cooled under a load, which was chosen to bring six trial glasses near their measured densities. So fast a quench leaves more disorder than a real glass has, and the composition may really crystallise or unmix. VASP then calculated the cells in r²SCAN+rVV10 at one k-point, without spin. A cell counts as relaxed if no force is over 0.15 eV/Å. A learned potential proposes how the ions follow a strain or a field, and directions in which it slides are pinned. That can leave one cell's modulus a fifth too high. The moduli are Voigt's averages, an upper bound. Neighbours are counted within 0.4 Å of the sum of their covalent radii but not across four-membered rings, and their means are over the atoms. The mean bond length averages each kind of bond's median. The formation energy is from the elements' crystals and molecules, whose runs had their own cutoff and k-meshes, with no correction. The electrons' responses are plain r²SCAN's. The spectrum is of independent electrons on a finer mesh, with the empty bands raised by HSE06's shift. Tauc's line is fitted where α is 100,000 to 400,000 per cm. The index is at 1550 nm, from that spectrum alone. The index leaves out the defects' absorption, below the Tauc gap or under 0.25 eV in r²SCAN. A nearly gapless cell's index can be a fifth from the others'.", "check_against_measurements": {"summary": "Against measurements on chalcogenide films and glasses, this method's mean error, and its root-mean-square error in a change, were: density 3% low and 4% (32 cases, and 1 with no value); Young's modulus 14% low and 20% (32 cases); index 7% high and 11% (18 cases); dielectric constant κ 4% high and 24% (8 cases, and 2 with no value); Tauc gap 22% low and 29% (27 cases). Over amorphous materials of all sorts, they were 1% high and 2% for 50 bond lengths, and 1% high and 13% for 53 coordination numbers. Between like materials the Tauc gap did no better than predicting no change. There were too few cases to judge dielectric constant κ. No formation energy or thermal conductivity was compared.", "properties": {"density": {"bar": "met", "least_change_taken_as_resolved": "10%"}, "Young's modulus": {"bar": "missed, with an error in a change of 20%, against a bar of 13% and 44% for predicting no change", "least_change_taken_as_resolved": "22%"}, "refractive index": {"bar": "missed, with an error in a change of 11%, against a bar of 3.5% and 22% for predicting no change", "least_change_taken_as_resolved": "13%"}, "mean bond length": {"bar": "missed, with an error in a change of 2.7% among films, against a bar of 2% and 22% for predicting no change", "least_change_taken_as_resolved": "4%"}, "mean coordination number": {"bar": "missed, with an error in a change of 13% (15% among films), against a bar of 10% and 69% for predicting no change", "least_change_taken_as_resolved": "17%"}}, "failed": {"Tauc gap, between like materials": "an error in a change of 29%, against a bar of 9% and 24% for predicting no change"}}, "atoms_in_the_cell": {"Ge": 37, "S": 19, "Se": 14, "Te": 30}, "density_g_per_cm3": 4.54, "youngs_modulus_gpa": 24.035, "mean_coordination": 2.76, "mean_bond_length_angstrom": 2.487, "formation_energy_ev_per_atom": -0.108, "bulk_modulus_gpa": 18.413, "shear_modulus_gpa": 9.371, "failures": [], "structure_from_the_learned_potential": {"cubic_cell_side_angstrom": 14.348, "positions_angstrom": {"Ge": [[2.033, 5.08, 9.189], [3.587, 7.069, 11.484], [8.822, 12.491, 9.237], [1.429, 12.192, 7.824], [13.414, 0.053, 0.108], [0.384, 10.738, 6.067], [6.407, 13.245, 4.267], [4.665, 13.91, 6.635], [11.206, 11.24, 7.069], [6.634, 10.29, 10.817], [10.69, 12.248, 1.216], [12.604, 4.323, 6.098], [5.665, 0.749, 1.496], [3.673, 2.046, 2.111], [5.822, 5.373, 1.674], [13.275, 2.545, 12.486], [0.942, 7.74, 4.187], [10.492, 0.594, 7.291], [3.122, 1.812, 9.245], [11.448, 4.25, 12.453], [9.137, 11.911, 12.931], [6.287, 7.157, 8.589], [12.805, 2.766, 9.171], [6.152, 2.959, 13.223], [1.641, 4.446, 3.613], [6.985, 7.631, 4.719], [5.674, 4.697, 8.933], [9.184, 5.275, 0.263], [13.059, 5.348, 2.123], [8.919, 10.866, 4.196], [3.972, 12.518, 10.155], [13.574, 6.555, 10.275], [1.561, 8.641, 1.86], [7.408, 4.091, 3.104], [0.383, 8.165, 12.848], [2.349, 12.875, 0.541], [8.592, 4.193, 6.51]], "S": [[10.824, 11.513, 9.276], [13.699, 2.543, 7.202], [14.008, 8.614, 0.595], [7.144, 11.037, 8.8], [8.637, 13.101, 4.092], [13.124, 8.54, 11.27], [5.429, 13.009, 2.268], [5.354, 11.958, 5.767], [1.907, 5.973, 5.204], [8.543, 13.863, 7.494], [1.861, 9.113, 5.744], [5.124, 11.589, 11.843], [3.556, 3.312, 3.952], [0.11, 12.465, 14.305], [9.333, 10.271, 6.329], [3.112, 7.083, 9.266], [6.727, 4.31, 5.227], [5.816, 8.177, 10.626], [0.132, 2.557, 10.586]], "Se": [[7.078, 6.365, 14.244], [8.368, 9.759, 12.298], [5.438, 0.576, 13.507], [2.113, 13.637, 11.158], [6.898, 9.895, 3.586], [11.013, 1.242, 9.518], [1.204, 5.555, 1.587], [3.356, 10.942, 8.524], [12.912, 9.609, 7.119], [8.399, 12.618, 0.705], [11.438, 11.548, 13.386], [12.127, 0.455, 12.479], [5.88, 1.014, 5.214], [5.47, 8.223, 6.696]], "Te": [[8.852, 7.376, 9.01], [13.706, 3.19, 3.836], [9.718, 6.584, 6.559], [14.241, 11.846, 3.765], [0.051, 12.637, 9.996], [0.012, 6.386, 7.828], [8.428, 13.832, 11.377], [1.821, 0.334, 2.544], [2.119, 0.129, 6.702], [12.223, 13.421, 6.079], [7.993, 1.726, 2.178], [5.402, 0.159, 9.127], [4.503, 3.723, 11.076], [4.645, 7.094, 3.137], [2.336, 11.078, 2.674], [3.809, 8.451, 0.512], [9.664, 5.341, 2.845], [11.412, 4.981, 9.899], [3.831, 3.774, 7.332], [10.225, 2.447, 5.43], [7.851, 3.287, 8.82], [10.954, 10.207, 2.771], [9.519, 2.915, 13.511], [4.002, 4.0, 0.307], [2.483, 9.567, 12.372], [11.056, 6.636, 13.456], [11.801, 0.068, 2.132], [0.51, 2.2, 0.142], [12.78, 7.244, 4.1], [0.856, 5.648, 12.156]]}}, "structure_relaxed_by_dft": {"cubic_cell_side_angstrom": 14.439, "positions_angstrom": {"Ge": [[2.085, 5.158, 9.319], [3.69, 7.148, 11.635], [8.872, 12.662, 9.162], [1.378, 12.3, 7.813], [13.531, 14.357, 0.048], [0.312, 10.793, 6.103], [6.406, 13.256, 4.222], [4.663, 13.995, 6.589], [11.237, 11.249, 6.955], [6.698, 10.455, 10.794], [10.746, 12.24, 1.23], [12.578, 4.23, 6.188], [5.695, 0.744, 1.511], [3.707, 2.033, 2.176], [5.876, 5.323, 1.738], [13.311, 2.476, 12.59], [0.958, 7.801, 4.209], [10.847, 0.598, 7.624], [3.063, 1.804, 9.128], [11.535, 4.27, 12.479], [9.254, 12.008, 12.962], [6.317, 7.242, 8.682], [12.884, 2.885, 9.359], [6.137, 2.998, 13.289], [1.618, 4.445, 3.723], [7.02, 7.703, 4.745], [5.689, 4.786, 9.098], [9.204, 5.261, 0.186], [13.17, 5.335, 2.177], [8.905, 10.873, 4.21], [3.969, 12.68, 10.162], [13.795, 6.745, 10.411], [1.672, 8.791, 1.947], [7.467, 4.023, 3.14], [0.503, 8.254, 13.024], [2.417, 12.868, 0.622], [8.649, 4.16, 6.564]], "S": [[10.886, 11.681, 9.159], [13.733, 2.535, 7.377], [14.215, 8.677, 0.677], [7.182, 11.186, 8.767], [8.64, 13.105, 4.101], [13.36, 8.706, 11.449], [5.454, 13.056, 2.196], [5.317, 12.017, 5.75], [1.911, 6.034, 5.26], [8.644, 14.166, 7.58], [1.836, 9.19, 5.79], [5.179, 11.756, 11.829], [3.53, 3.277, 4.038], [0.205, 12.455, 14.362], [9.334, 10.219, 6.318], [3.196, 7.175, 9.415], [6.784, 4.301, 5.258], [5.883, 8.329, 10.685], [0.161, 2.659, 10.744]], "Se": [[7.088, 6.371, 14.393], [8.443, 9.896, 12.26], [5.411, 0.63, 13.594], [2.119, 13.86, 11.138], [6.846, 9.947, 3.592], [10.92, 1.764, 9.963], [1.226, 5.503, 1.678], [3.333, 11.098, 8.543], [12.962, 9.628, 7.17], [8.473, 12.673, 0.646], [11.532, 11.556, 13.491], [12.263, 0.328, 12.517], [5.91, 0.967, 5.148], [5.467, 8.188, 6.726]], "Te": [[8.882, 7.388, 9.078], [13.784, 3.15, 3.939], [9.72, 6.572, 6.616], [14.253, 12.018, 3.877], [0.044, 12.887, 9.972], [0.089, 6.477, 7.959], [8.554, 13.906, 11.394], [1.836, 0.311, 2.571], [2.112, 0.143, 6.657], [12.122, 13.237, 5.632], [8.03, 1.671, 2.204], [5.402, 0.22, 9.069], [4.467, 3.614, 11.157], [4.699, 7.075, 3.19], [2.407, 11.159, 2.824], [3.902, 8.375, 0.6], [9.777, 5.11, 2.747], [11.66, 5.192, 10.002], [3.846, 3.968, 7.422], [10.323, 2.452, 5.562], [7.813, 3.324, 8.879], [10.932, 10.167, 2.76], [9.357, 3.062, 13.198], [4.024, 4.01, 0.347], [2.615, 9.642, 12.577], [11.168, 6.623, 13.628], [11.913, 14.406, 2.089], [0.447, 2.137, 0.172], [12.88, 7.267, 4.114], [0.933, 5.736, 12.302]]}}, "run_times": ["melt and quench on a learned NEP in LAMMPS, and an anneal on PET-MAD-S 1.6, 6 runs (100 atoms): 818 to 1,587 s each on 4 vCPUs (AMD EPYC, Intel Xeon).", "r²SCAN+rVV10 relaxation in VASP, 6 runs (100 atoms): 621 to 2,519 s each on 16 vCPUs (AMD EPYC, Intel Xeon).", "r²SCAN response to a field in VASP, 4 runs (100 atoms): 3,131 to 3,738 s each on 16 vCPUs (AMD EPYC).", "r²SCAN+rVV10 force constants in VASP, 4 runs (100 atoms): 487 to 947 s each on 16 vCPUs (AMD EPYC, Intel Xeon).", "r²SCAN+rVV10 elastic constants in VASP, 6 runs (100 atoms): 901 to 1,312 s each on 16 vCPUs (AMD EPYC).", "HSE06 levels in VASP, 4 runs (100 atoms): 191 to 265 s each on 16 vCPUs (AMD EPYC, Intel Xeon).", "r²SCAN optical spectrum in VASP, 4 runs (100 atoms): 448 to 1,110 s each on 16 vCPUs (AMD EPYC, Intel Xeon)."]}